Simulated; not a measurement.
{"material": "amorphous SiO₂/largely crystalline HfO₂ with an oxide layer of 75% Dy and 25% Ba", "family": "dipole layers between amorphous silica and largely crystalline hafnia", "design": {"dopant": "Dy", "codopant": "Ba", "share": 25}, "added_cations_1e14_per_cm2": {"Ba": 1.81, "Dy": 5.44}, "method": "Learned potentials made this structure. NEP89 quenched the two films, and PET-MAD relaxed them, and then, with every mass set to 25 u, melted the middle of the stack at 5000 K, held it at 3200 K for 4.5 ps, cooled it to 1400 K in 9 ps and then to 100 K, and relaxed it. r²SCAN in our DFT code at 500 eV (PAW, Γ point, dipole correction) then relaxed it for up to 12 steps, towards 0.12 eV/Å. Atoms tagged 0 stayed where the potentials put them, and those tagged 2 moved as one body. The undoped stacks' and crystalline oxides' values were calculated beforehand in our DFT code, with the same PAW files. A threshold shift is the vacuum step of a blank, which is the same stack with a layer of HfO₂, less this stack's. The learned potential is poor for open 4f shells, so it melted Y in place of Dy, and only the DFT relaxation tells the two apart. There Dy is trivalent, with its 4f electrons held in the core, so their levels are left out of the gap.", "check_against_measurements": "This method missed its check: for six elements, differences between mean shifts were 0.32 V off, where 0.25 was allowed and predicting no change gives 0.44. That supports a large change's direction, and not its size. The other quantities are unchecked. No measured shift was compared for Ba. Measured with Dy alone, in other stacks: about −0.25 V from a 1 nm cap, of which an unknown share reached the interface (Van Elshocht et al., Journal of Vacuum Science and Technology B 27, 209, 2009).", "limits": "There is no silicon channel, gate metal or fixed charge, and the layer was put at the interface by hand. The potentials have no explicit long-range electrostatics. PET-MAD's energies favour large dipoles more than r²SCAN's do, so it probably exaggerates differences between layers. The slab's free faces can set its gap. The melt's height is fixed by an assumed volume for each oxide, which the added thickness mostly repeats.", "note": "This is one small glass. Its step scatters from glass to glass by 0.6 to 1.2 V, depending on the layer, so only the mean of many is a prediction. A state's shares are as our DFT code divides it among the atoms, and another division would give other shares.", "caution": "Some of these results are doubtful; see the notes after them.", "zero_of_the_shifts": "The blank only adds HfO₂ to HfO₂, which should shift nothing, yet its vacuum step lies 0.26 ± 0.05 V from that of the stack with no layer, for an unknown cause. So the zero of these shifts is unsure by about that much, and those from the blank were mostly more negative than the measured ones.", "threshold_shift_of_all_cells_V": {"mean": -0.667, "standard_error": 0.075, "cells": 128, "mean_from_the_stack_with_no_layer": -0.402}, "r2SCAN": {"vacuum_step_hafnia_less_silica_eV": -1.335, "slab_gap_eV": 4.24, "highest_filled_state_shares": {"Si": 0.0, "O": 0.94, "Hf": 0.04, "Dy": 0.01, "Ba": 0.01}, "lowest_empty_state_shares": {"Si": 0.0, "O": 0.43, "Hf": 0.54, "Dy": 0.02, "Ba": 0.01}, "threshold_shift_V": -0.582, "largest_force_left_eV_per_angstrom": 0.08, "dopants": {"Ba": {"effective_coordination_number": 6.48, "oxygen_bond_angstrom": 2.763, "share_of_its_oxygens_on_Si": 0.31, "share_of_its_oxygens_on_Hf": 0.62}, "Dy": {"effective_coordination_number": 4.83, "oxygen_bond_angstrom": 2.23, "share_of_its_oxygens_on_Si": 0.36, "share_of_its_oxygens_on_Hf": 0.5}}, "Si_O_Si_bridges": 45, "oxygens_on_one_Si": 6, "O_O_bonds": 0}, "structure_from_the_learned_potentials": {"cell_angstrom": [10.5, 10.5, 29.0], "elements": "Si Si O O Si O Si O O O O O Si O O O Si O O O O Si O O Si O O O O O Si O O O O O O Si O O Si O O O Si O O O O O O Si O Si O O O Si O Si Si O Si Si Si Si Si O Si O Si O O O O Hf O Hf O O Hf O O Hf Hf Hf O Hf Hf O Hf O O O O O O O O Hf Hf O O O Hf Hf O Hf O O O O O Hf O O Hf Hf O O O Hf O O O O O Hf O O O Hf Hf O O O O Hf Hf Hf O O O O O Dy Dy O O Dy O O Dy O O Ba Ba Dy O O O Dy O", "tags": "1110110010101001010011110011100110001110111001110010000001111010000001102221222211111211211112222121222122122211211222111121112111222122112121211111111111111111111", "positions_angstrom": [[9.878, 7.555, 11.535], [0.672, 4.732, 11.319], [9.508, 7.654, 9.956], [8.092, 8.083, 7.66], [0.239, 2.909, 8.956], [8.587, 7.939, 12.507], [3.524, 4.917, 7.686], [3.116, 3.634, 6.742], [4.484, 0.198, 10.733], [4.098, 6.416, 5.194], [4.413, 3.668, 11.486], [0.769, 2.7, 5.765], [1.68, 9.778, 12.03], [2.774, 8.664, 6.164], [2.64, 6.227, 7.327], [7.717, 1.576, 9.569], [5.498, 5.743, 5.826], [0.389, 4.333, 9.759], [1.29, 6.825, 5.238], [4.812, 10.078, 5.758], [2.152, 9.67, 10.477], [3.632, 4.953, 12.211], [10.339, 6.03, 11.823], [4.302, 8.205, 9.99], [6.309, 0.128, 5.952], [5.06, 5.32, 7.333], [5.864, 8.496, 12.192], [4.505, 6.288, 11.861], [3.519, 4.36, 9.197], [6.863, 2.955, 7.396], [2.055, 2.389, 6.721], [5.14, 2.162, 9.125], [4.694, 7.541, 16.314], [10.346, 6.828, 7.579], [1.585, 2.335, 8.279], [8.13, 5.674, 8.673], [2.818, 9.746, 13.199], [7.683, 1.148, 11.13], [6.437, 1.794, 11.879], [6.619, 6.899, 5.77], [10.458, 1.886, 11.689], [10.45, 1.792, 10.08], [6.586, 6.879, 10.33], [3.594, 10.123, 8.193], [2.75, 7.057, 5.933], [7.881, 4.778, 11.391], [6.088, 4.414, 9.631], [7.742, 10.024, 11.191], [6.418, 1.572, 5.193], [9.166, 7.465, 5.338], [8.902, 1.721, 12.08], [3.431, 10.082, 6.587], [10.021, 4.987, 5.828], [7.791, 7.989, 6.053], [2.642, 0.963, 6.223], [6.151, 4.342, 5.219], [6.517, 0.387, 7.537], [5.271, 7.458, 11.045], [0.519, 8.58, 12.154], [3.66, 9.724, 9.793], [4.777, 3.558, 9.87], [9.66, 3.036, 7.748], [7.256, 5.404, 10.058], [9.029, 7.041, 8.5], [10.364, 6.546, 5.968], [6.956, 3.012, 5.762], [6.589, 1.735, 8.423], [8.534, 3.008, 5.366], [9.867, 3.431, 6.173], [0.435, 3.362, 12.198], [7.397, 9.07, 12.476], [7.341, 9.453, 5.5], [5.896, 7.329, 23.801], [8.289, 9.078, 21.794], [3.089, 0.328, 23.748], [5.363, 3.81, 18.395], [5.567, 2.078, 21.99], [9.706, 0.324, 22.279], [5.896, 0.329, 23.801], [3.039, 9.079, 21.791], [0.177, 3.795, 18.671], [9.239, 5.196, 18.068], [1.633, 3.864, 20.091], [2.768, 2.111, 19.71], [0.217, 0.498, 18.126], [7.04, 9.078, 23.378], [1.601, 7.423, 19.54], [8.023, 1.992, 19.651], [4.454, 7.328, 22.274], [4.109, 5.526, 18.156], [2.732, 9.012, 19.811], [1.442, 2.312, 18.081], [6.915, 3.83, 19.731], [5.567, 5.578, 21.989], [3.038, 2.079, 21.792], [0.647, 0.325, 23.804], [3.038, 5.581, 21.792], [4.106, 2.118, 18.262], [8.337, 3.829, 23.753], [7.995, 5.613, 19.648], [1.792, 5.575, 23.379], [5.896, 3.829, 23.803], [0.317, 9.077, 21.991], [6.582, 9.092, 18.083], [7.041, 5.577, 23.379], [1.792, 2.076, 23.379], [5.24, 3.645, 16.365], [7.041, 2.077, 23.38], [0.646, 3.826, 23.807], [3.087, 3.828, 23.747], [6.628, 5.672, 17.78], [4.154, 7.312, 20.1], [8.288, 2.079, 21.795], [5.376, 7.372, 18.308], [9.432, 0.349, 20.085], [3.088, 7.328, 23.75], [9.704, 7.326, 22.279], [4.455, 3.829, 22.275], [4.145, 3.837, 20.131], [9.397, 3.781, 20.216], [6.878, 7.303, 19.796], [2.718, 5.614, 19.63], [0.316, 5.576, 21.992], [6.592, 5.535, 14.439], [1.29, 5.389, 18.06], [9.402, 7.255, 19.914], [0.316, 2.076, 21.994], [5.354, 0.288, 18.44], [1.646, 0.199, 19.52], [4.142, 0.348, 20.162], [0.648, 7.326, 23.804], [1.793, 9.075, 23.378], [9.704, 3.826, 22.28], [9.405, 2.112, 18.105], [8.337, 7.328, 23.754], [8.338, 0.327, 23.752], [5.097, 2.013, 14.111], [8.123, 9.068, 19.564], [4.456, 0.33, 22.276], [0.084, 7.121, 17.851], [5.566, 9.079, 21.988], [6.911, 0.291, 19.888], [8.288, 5.58, 21.794], [7.93, 3.242, 14.936], [9.614, 9.192, 18.03], [8.057, 5.23, 16.033], [3.19, 9.134, 16.157], [3.561, 4.742, 13.796], [1.442, 7.974, 16.699], [6.468, 1.788, 15.704], [6.64, 1.939, 17.989], [1.188, 0.176, 16.402], [4.752, 5.571, 15.421], [0.85, 0.693, 12.318], [9.44, 6.918, 16.162], [9.939, 9.045, 15.008], [2.941, 2.283, 15.691], [6.887, 3.726, 13.046], [3.931, 9.105, 18.239], [7.176, 9.956, 13.796], [2.197, 5.158, 11.535], [4.992, 0.313, 12.775], [4.773, 0.314, 16.399]]}, "structure_after_r2SCAN": {"cell_angstrom": [10.5, 10.5, 29.0], "elements": "Si Si O O Si O Si O O O O O Si O O O Si O O O O Si O O Si O O O O O Si O O O O O O Si O O Si O O O Si O O O O O O Si O Si O O O Si O Si Si O Si Si Si Si Si O Si O Si O O O O Hf O Hf O O Hf O O Hf Hf Hf O Hf Hf O Hf O O O O O O O O Hf Hf O O O Hf Hf O Hf O O O O O Hf O O Hf Hf O O O Hf O O O O O Hf O O O Hf Hf O O O O Hf Hf Hf O O O O O Dy Dy O O Dy O O Dy O O Ba Ba Dy O O O Dy O", "tags": "1110110010101001010011110011100110001110111001110010000001111010000001102221222211111211211112222121222122122211211222111121112111222122112121211111111111111111111", "positions_angstrom": [[9.811, 7.483, 11.526], [0.559, 4.666, 11.286], [9.506, 7.628, 9.95], [8.092, 8.083, 7.66], [0.216, 2.862, 8.946], [8.473, 7.837, 12.431], [3.524, 4.917, 7.686], [3.116, 3.634, 6.742], [4.274, 0.184, 10.736], [4.098, 6.416, 5.194], [4.381, 3.637, 11.433], [0.769, 2.7, 5.765], [1.618, 9.675, 11.988], [2.774, 8.664, 6.164], [2.64, 6.227, 7.327], [7.748, 1.552, 9.531], [5.498, 5.743, 5.826], [0.241, 4.284, 9.742], [1.29, 6.825, 5.238], [4.812, 10.078, 5.758], [2.05, 9.506, 10.43], [3.484, 4.893, 12.079], [10.289, 5.976, 11.853], [4.248, 8.169, 9.916], [6.309, 0.128, 5.952], [5.06, 5.32, 7.333], [5.764, 8.417, 12.112], [4.346, 6.246, 11.792], [3.528, 4.346, 9.182], [6.863, 2.955, 7.396], [2.055, 2.389, 6.721], [5.12, 2.098, 9.106], [4.472, 7.411, 15.895], [10.346, 6.828, 7.579], [1.585, 2.335, 8.279], [8.13, 5.674, 8.673], [2.747, 9.561, 13.168], [7.681, 1.008, 11.057], [6.411, 1.624, 11.77], [6.619, 6.899, 5.77], [10.45, 1.79, 11.65], [10.477, 1.713, 10.046], [6.48, 6.785, 10.279], [3.594, 10.123, 8.193], [2.75, 7.057, 5.933], [7.897, 4.746, 11.337], [6.112, 4.306, 9.617], [7.672, 9.878, 11.039], [6.418, 1.572, 5.193], [9.166, 7.465, 5.338], [8.921, 1.474, 12.025], [3.431, 10.082, 6.587], [10.021, 4.987, 5.828], [7.791, 7.989, 6.053], [2.642, 0.963, 6.223], [6.151, 4.342, 5.219], [6.517, 0.387, 7.537], [5.167, 7.376, 10.976], [0.404, 8.546, 12.16], [3.561, 9.666, 9.764], [4.764, 3.502, 9.825], [9.66, 3.036, 7.748], [7.244, 5.357, 10.019], [9.029, 7.041, 8.5], [10.364, 6.546, 5.968], [6.956, 3.012, 5.762], [6.589, 1.735, 8.423], [8.534, 3.008, 5.366], [9.867, 3.431, 6.173], [0.353, 3.289, 12.17], [7.3, 8.979, 12.348], [7.341, 9.453, 5.5], [5.595, 7.117, 23.313], [7.987, 8.866, 21.306], [2.787, 0.116, 23.261], [5.111, 3.598, 17.985], [5.266, 1.867, 21.502], [9.404, 0.113, 21.792], [5.594, 0.117, 23.314], [2.738, 8.867, 21.304], [-0.103, 3.596, 18.187], [8.972, 5.014, 17.61], [1.346, 3.664, 19.606], [2.487, 1.901, 19.231], [-0.034, 0.31, 17.686], [6.739, 8.866, 22.891], [1.33, 7.207, 19.084], [7.76, 1.79, 19.184], [4.153, 7.116, 21.787], [3.837, 5.31, 17.649], [2.459, 8.802, 19.321], [1.17, 2.11, 17.619], [6.654, 3.646, 19.293], [5.266, 5.366, 21.501], [2.737, 1.868, 21.304], [0.345, 0.113, 23.317], [2.737, 5.37, 21.305], [3.833, 1.908, 17.786], [8.035, 3.617, 23.266], [7.714, 5.442, 19.175], [1.49, 5.364, 22.892], [5.594, 3.618, 23.315], [0.015, 8.865, 21.504], [6.339, 8.9, 17.608], [6.74, 5.366, 22.892], [1.49, 1.864, 22.892], [5.091, 3.455, 15.987], [6.739, 1.865, 22.892], [0.345, 3.614, 23.32], [2.786, 3.616, 23.26], [6.363, 5.526, 17.362], [3.869, 7.112, 19.61], [7.987, 1.867, 21.307], [5.116, 7.224, 17.868], [9.154, 0.156, 19.609], [2.787, 7.117, 23.263], [9.403, 7.114, 21.792], [4.154, 3.617, 21.788], [3.849, 3.636, 19.654], [9.126, 3.556, 19.728], [6.603, 7.138, 19.364], [2.441, 5.402, 19.135], [0.015, 5.364, 21.505], [6.266, 5.413, 14.11], [1.034, 5.178, 17.568], [9.128, 7.058, 19.443], [0.014, 1.865, 21.507], [5.08, 0.083, 17.963], [1.372, -0.002, 19.08], [3.863, 0.144, 19.681], [0.347, 7.114, 23.316], [1.492, 8.863, 22.891], [9.403, 3.614, 21.793], [9.124, 1.895, 17.612], [8.036, 7.117, 23.266], [8.036, 0.115, 23.264], [4.919, 2.003, 13.797], [7.852, 8.878, 19.093], [4.154, 0.118, 21.789], [-0.149, 6.924, 17.398], [5.265, 8.867, 21.501], [6.631, 0.082, 19.42], [7.987, 5.368, 21.307], [7.74, 3.149, 14.584], [9.366, 9.007, 17.569], [7.808, 5.127, 15.613], [2.943, 8.961, 15.622], [3.229, 4.614, 13.625], [1.228, 7.794, 16.296], [6.324, 1.671, 15.351], [6.369, 1.752, 17.584], [0.975, -0.018, 15.994], [4.469, 5.395, 15.198], [0.927, 0.658, 12.283], [9.221, 6.766, 15.721], [9.662, 8.991, 14.756], [2.704, 2.105, 15.266], [6.623, 3.657, 12.784], [3.67, 8.944, 17.761], [7.107, 9.91, 13.646], [2.098, 5.085, 11.319], [4.909, 0.183, 12.721], [4.576, 0.128, 15.891]]}, "notes_on_the_results": {"known_limit": "Where our DFT code holds a lanthanide's 4f shell in the core, it uses pslibrary's PAW files with an added f projector. That projector was set by agreement with VASP, so a repeat in VASP isn't wholly independent. "}, "run_times": ["melt and quench of 2 cells with the learned potential PET-MAD, 64 runs (163 atoms): 2,041 to 4,757 s each on 4 vCPUs (AMD EPYC, Intel Xeon).", "r²SCAN relaxation in our DFT code, 128 runs (163 atoms): 119 to 1,450 s each on 16 vCPUs (AMD EPYC, Intel Xeon).", "HSE06 single point in our DFT code, 4 runs (163 atoms): 458 to 1,595 s each on 16 vCPUs (AMD EPYC, Intel Xeon)."]}